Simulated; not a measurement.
{"formula": "CsAgCl3", "space_group": "I4/mmm", "property": "relaxed structure and formation energy", "method": {"name": "r²SCAN+rVV10", "program": "dft", "known_error": "On compounds with a large volume per atom in our tests, it missed measured formation enthalpies by 0.06 eV per atom and volumes by 1.7% on average. Its competing phases and elements may have used any of our builds. Put on one zero, their energies agreed within 0.13 meV per atom in nine of ten, but about one magnetic run in fifty ended in another state."}, "notes": ["The hull is built from a list of measured and predicted phases of these elements, in the same method. Most of those were relaxed by a learned potential and then loosely by DFT, which in a few left the potential's cell as it was.", "In our tests the cohesive energies of 22 transition metals missed by 0.4 eV per atom on average, and a compound carries its elements' errors in proportion.", "The states at the Fermi level are averaged over about 0.1 eV.", "A label such as Ag1 counts that element's sites, in the structure's order.", "The formation energy is relative to bcc Cs, fcc Ag and Cl₂ molecules."], "caution": "Some of these results are doubtful; see the notes after them.", "values": {"formation_energy_eV_per_atom": -1.414, "energy_above_hull_meV_per_atom": 0, "cohesive_energy_eV_per_atom": 2.99, "band_gap_eV": 0.0, "states_at_fermi_level_per_eV_per_atom": 0.18, "unenhanced_sommerfeld_coefficient_mJ_per_K2_per_mol_of_atoms": 0.43, "density_g_per_cm3": 4.29, "volume_Å3_per_atom": 26.84, "magnetic_order": "none", "dimensions_of_bonding": 3, "is_polar": false, "nearest_neighbours_Å": {"Ag–Cl": 2.44, "Cs–Cl": 3.6}, "neighbours": {"Cs": "12 Cl (4 at 3.60 and 8 at 3.63 Å) [CsCl₁₂ cuboctahedron]", "Ag1": "6 Cl (2 at 2.44 and 4 at 2.62 Å) [AgCl₆ octahedron]", "Ag2": "6 Cl (4 at 2.47 and 2 at 2.74 Å) [AgCl₆ octahedron, uneven bonds]", "Cl1": "2 Ag at 2.44 and 2.74 Å (180° apart) and 4 Cs at 3.60 Å", "Cl2": "2 Ag at 2.47 and 2.62 Å (180° apart) and 4 Cs at 3.63 Å"}, "lowest_mixture_of_other_formulas": [{"formula": "Cs4Ag3Cl10", "space_group": "I4/mmm", "share_of_atoms": 0.85, "formation_energy_eV_per_atom": -1.515, "structure_is_from": "Alexandria"}, {"formula": "Ag3Cl5", "space_group": "C2/m", "share_of_atoms": 0.133, "formation_energy_eV_per_atom": -0.621, "structure_is_by_analogy": true}, {"formula": "Cl2", "space_group": "Cmce", "share_of_atoms": 0.017, "formation_energy_eV_per_atom": -0.207, "structure_is_from": "the Materials Project"}], "energy_above_that_mixture_meV_per_atom": -40}, "measured": ["Measured at an unlisted temperature: a = 7.222 Å and c = 10.824 Å (Bill et al., Zeitschrift für anorganische und allgemeine Chemie, 1990; COD 1509779). The relaxed volume is 4.9% smaller. In the measured cell, the relaxed fractional coordinates put every atom within 0.28 Å of its measured place. One Ag atom's 4 nearest Cl in the measured crystal lie at a mean of 2.21 Å, and in the relaxed one the same atoms lie at a mean of 2.47 Å. Either the calculation or the measurement may be at fault, since published coordinates are often much less sure than the cell.", "Measured: volume 28.23 Å³/atom (diffraction)."], "structure": {"cell": {"a": 7.201, "c": 10.354}, "sites": [["Cs", "4d", 0, 0.5, 0.25], ["Ag", "2a", 0, 0, 0], ["Ag", "2b", 0, 0, 0.5], ["Cl", "4e", 0, 0, 0.2354], ["Cl", "8h", 0.2575, 0.2575, 0]], "relaxed_in": "r²SCAN+rVV10", "before_relaxation": {"source": "a measured one from the Crystallography Open Database", "space_group": "I4/mmm", "cell": {"a": 7.222, "c": 10.824}, "sites": [["Cs", "4d", 0, 0.5, 0.25], ["Ag", "2a", 0, 0, 0], ["Ag", "2b", 0, 0, 0.5], ["Cl", "4e", 0, 0, 0.2096], ["Cl", "8h", 0.2836, 0.2836, 0]]}}, "notes_on_the_results": {"notes": ["DFT reaches this structure both by itself and after a learned potential has taken the relaxation's first steps. No distortion of lower symmetry was looked for, except any that an order of spins or orbitals brings, so the crystal may be unstable against one.", "Through its 6 Cl, each Ag shares corners with 6 Ag (Ag–Cl–Ag 180°). That count leaves out Cs.", "Only estimates put some other structures of this formula higher, so one may still be lower. They rest on stored DFT results in the DFT code's r²SCAN, shifted by a fit to the scale of the DFT code's r²SCAN+rVV10. Only the shift depends on structures that a learned potential relaxed. The nearest is in space group Pm-3m, and is estimated to lie about 10 meV per atom higher.", "The relaxed crystal is itself among the listed phases, one from the Materials Project, and the Materials Project or the COD lists a sample in its space group.", "No lower state came from starting with parallel or opposed spins.", "Its electrons could fill whole bands, but these overlap the next by at least 0.88 eV.", "By the formula's charges, there are holes on its Ag or its anions, which r²SCAN+rVV10 may spread too far. So the real crystal may have moments or a gap, as most other salts with such holes do in our calculations."]}, "run_times": {"relaxation_and_ground_state": ["r²SCAN+rVV10 single point, 10 runs: from 7 s (10 atoms, 4×4×4 k-mesh, light settings) to 18 s (20 atoms, 32 k-points, spin-polarised, light settings) on 4 vCPUs (AMD EPYC), summing to 2.1 min.", "r²SCAN+rVV10 single point, 2 runs (20 atoms, 32 k-points, spin-polarised, light settings): 7 to 9 s each on 16 vCPUs (AMD EPYC).", "r²SCAN+rVV10 relaxation, 2 runs (10 atoms, 5×5×5 k-mesh): 7 s (5 steps) and 10 s (7 steps) on 16 vCPUs (AMD EPYC).", "r²SCAN+rVV10 relaxation, 2 runs (10 atoms, 75 k-points): 7 s (2 steps) and 21 s (8 steps) on 4 vCPUs (AMD EPYC).", "r²SCAN+rVV10 single point with band energies (10 atoms, 200 k-points, bands at 94 k-points): 10 s on 16 vCPUs (AMD EPYC).", "Together these used 22 vCPU-minutes."]}}